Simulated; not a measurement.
{"formula": "Au7Zn2Ga", "space_group": "C2/c", "property": "electric field gradients and quadrupole couplings", "method": {"name": "r²SCAN", "program": "dft", "known_error": "These runs use's own PAW data, which differ from the ground state's."}, "notes": ["The gradients are for atoms at rest. Vzz is the tensor's principal value of largest size. A coupling is the size of eQVzz/h, for the isotope's tabulated quadrupole moment Q (Stone, IAEA, INDC(NDS)-0833, 2021). A site's number counts its element's sites in the structure's order.", "Spin–orbit coupling is left out, which can move the gradients at and beside Au. In our tests it moved some heavy elements' by next to nothing, and Bi's in Bi₂Se₃ by over half."], "caution": "Some of these results are doubtful; see the notes after them.", "values": {"sites": {"Au1": {"Vzz_1e21_V_per_m2": -10.4, "asymmetry": 0.22, "Vzz_axis": "at 90° to its shortest bond (to Ga)", "isotope": "197Au", "quadrupole_coupling_size_MHz": 137, "highest_NQR_line_MHz": 69.3}, "Au2": {"Vzz_1e21_V_per_m2": 6.57, "asymmetry": 0.51, "Vzz_axis": "towards a neighbouring Zn", "isotope": "197Au", "quadrupole_coupling_size_MHz": 86.9, "highest_NQR_line_MHz": 45.3}, "Au3": {"Vzz_1e21_V_per_m2": 10.1, "asymmetry": 0.99, "isotope": "197Au", "quadrupole_coupling_size_MHz": 134, "highest_NQR_line_MHz": 76.8}, "Au4": {"Vzz_1e21_V_per_m2": 6.12, "asymmetry": 0.95, "Vzz_axis": "at 56° to its shortest bond (to Ga)", "isotope": "197Au", "quadrupole_coupling_size_MHz": 81.0, "highest_NQR_line_MHz": 46.1}, "Zn": {"Vzz_1e21_V_per_m2": 1.95, "asymmetry": 0.7, "isotope": "67Zn", "quadrupole_coupling_size_MHz": 5.75, "highest_NQR_line_MHz": 1.6}, "Ga": {"Vzz_1e21_V_per_m2": 3.62, "asymmetry": 0.77, "isotope": "69Ga", "quadrupole_coupling_size_MHz": 15.0, "highest_NQR_line_MHz": 8.19}}}, "structure": {"cell": {"a": 14.05, "b": 5.613, "c": 9.381, "beta": 115.12}, "sites": [["Au", "4e", 0, 0.1187, 0.25], ["Au", "8f", 0.0976, 0.3, 0.5728], ["Au", "8f", 0.1198, 0.1918, 0.027], ["Au", "8f", 0.1916, 0.4222, 0.3606], ["Zn", "8f", 0.2048, 0.0442, 0.8279], ["Ga", "4e", 0, 0.6029, 0.25]], "relaxed_in": "r²SCAN", "starting_structure": "a calculated one from the Alexandria database"}, "ground_state": {"method": "r²SCAN", "program": "dft", "energy_above_hull_meV_per_atom": 29, "magnetic_order": "none"}, "notes_on_the_results": {"notes": ["At Au2, a coarser mesh of k-points changes the gradient by 6%.", "By Löwdin's projections in the DFT code, Au1's d orbitals hold 9.75 electrons, and dxy + dx²−y² − (dxz + dyz)/2 − dz² is −0.02, with z along the axis of Vzz; Au2's d orbitals hold 9.74 electrons, and dxy + dx²−y² − (dxz + dyz)/2 − dz² is −0.01, with z along the axis of Vzz; Au3's d orbitals hold 9.75 electrons, and dxy + dx²−y² − (dxz + dyz)/2 − dz² is −0.02, with z along the axis of Vzz. These counts move charge from anions to cations, so they compare only between sites with like neighbours, and to about 0.03 electron. A positive imbalance makes Vzz more positive, but uneven p orbitals, which aren't counted, often outweigh it.", "The gradient at Au1, Au2, Au3 and Au4 is less sure than the known error says. Those of linear gold(I) were 11 to 38% too small, and those of square-planar gold(III) up to 1.9 mm/s off, most of all where the measured one is near zero.", "At Zn and Ga, a coarser mesh of k-points may change the gradient by up to a quarter, or by 0.04 × 10²¹ V/m² where it is small.", "Where the asymmetry is near 1, Vzz's sign and axis say little."]}, "run_times": {"this_property": ["r²SCAN single point with electric field gradients (20 atoms, 576 k-points): 2.5 min on 16 vCPUs (Intel Xeon).", "r²SCAN single point with electric field gradients on a coarser k-mesh as a check (20 atoms, 288 k-points): 37 s on 16 vCPUs (Intel Xeon).", "r²SCAN single point (20 atoms, 288 k-points): 29 s on 16 vCPUs (AMD EPYC).", "Together these used 57 vCPU-minutes."]}}